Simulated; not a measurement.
{"formula": "MgNiSn", "space_group": "Pnma", "property": "Bader charges", "method": {"name": "r²SCAN, with Bader's analysis of the density", "program": "our DFT code", "known_error": "In our tests on over 100 crystals, our DFT code's and VASP's mean charges of an element differed by 0.01 e in the median, and by about 0.3 e at most, in perchlorates, where our DFT code's match a calculation with all the electrons."}, "notes": ["A Bader charge is not an oxidation state: in a salt it's usually smaller, and in an alloy it also counts how the atoms share the space.", "Our own script averages the atoms' charges, and gives any maximum of the density on a bond between two like atoms of a non-metal or metalloid to those atoms.", "Electrons between the atoms, as in an electride, count as an atom's unless the density has a maximum there.", "The values leave out spin–orbit coupling."], "values": {"mean_charges_e": {"Mg": 1.56, "Ni": -0.95, "Sn": -0.61}, "mean_basin_volumes_Å3": {"Mg": 6.7, "Ni": 18.4, "Sn": 30.4}}, "structure": {"cell": {"a": 8.437, "b": 4.282, "c": 6.132}, "sites": [["Mg", "4c", 0.1109, 0.25, 0.2125], ["Ni", "4c", 0.3877, 0.25, 0.982], ["Sn", "4c", 0.1487, 0.25, 0.7212]], "relaxed_in": "r²SCAN", "starting_structure": "a calculated one from the Alexandria database"}, "ground_state": {"method": "r²SCAN", "program": "our DFT code", "energy_above_hull_meV_per_atom": 0, "magnetic_order": "none"}, "run_times": {"this_property": ["Our DFT code, r²SCAN single point with Bader charges (12 atoms, 384 k-points): 52 s on 4 vCPUs (AMD EPYC)."]}}